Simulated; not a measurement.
{"material": "amorphous SiO₂/largely crystalline HfO₂ with an oxide layer of 50% Pm and 50% Sm, at 10.9×10¹⁴ cations/cm²", "family": "thinner and thicker dipole layers between amorphous silica and largely crystalline hafnia", "design": {"dopant": "Pm", "codopant": "Sm", "share": 50, "cations": 12}, "added_cations_1e14_per_cm2": {"Pm": 5.44, "Sm": 5.44}, "method": "Learned potentials made this structure. NEP89 quenched the two films, and PET-MAD relaxed them, and then, with every mass set to 25 u, melted the middle of the stack at 5000 K, held it at 3200 K for 4.5 ps, cooled it to 1400 K in 9 ps and then to 100 K, and relaxed it. r²SCAN in our DFT code at 500 eV (PAW, Γ point, dipole correction) then relaxed it for up to 12 steps, towards 0.12 eV/Å. Atoms tagged 0 stayed where the potentials put them, and those tagged 2 moved as one body. The undoped stacks' and crystalline oxides' values were calculated beforehand in our DFT code, with the same PAW files. A threshold shift is the vacuum step of a blank, which is the same stack with a layer of HfO₂, less this stack's. The learned potential is poor for open 4f shells, so it melted La in place of Pm, and only the DFT relaxation tells the two apart. There Pm is trivalent, with its 4f electrons held in the core, so their levels are left out of the gap. The learned potential is poor for open 4f shells, so it melted Y in place of Sm, and only the DFT relaxation tells the two apart. There Sm is trivalent, with its 4f electrons held in the core, so their levels are left out of the gap. The blank's layer has as many cations as this one. What HSE06 adds to the blank is taken from a blank with eight. No cell was tested for whether bonds still join the silica to the hafnia.", "check_against_measurements": "At this dose the method failed its check. With La, Al and Y, mean shifts from the blank were 0.37 V off, where predicting no shift gives 0.29, though the three came out in the measured order. From the stack with no layer, which wasn't the check's zero, they were 0.20 V off. The measured values were interpolated or scaled from other doses, and the other elements and quantities are unchecked at this one. No measured shift was compared for Pm. No measured shift was compared for Sm.", "limits": "There is no silicon channel, gate metal or fixed charge, and the layer was put at the interface by hand. The potentials have no explicit long-range electrostatics. PET-MAD's energies favour large dipoles more than r²SCAN's do, so it probably exaggerates differences between layers. The slab's free faces can set its gap. The melt's height is fixed by an assumed volume for each oxide, which the added thickness mostly repeats.", "note": "This is one small glass. Its step scatters from glass to glass by 0.6 to 1.2 V, depending on the layer, so only the mean of many is a prediction. A state's shares are as our DFT code divides it among the atoms, and another division would give other shares.", "caution": "Some of these results are doubtful; see the notes after them.", "zero_of_the_shifts": "The blank only adds HfO₂ to HfO₂, which should shift nothing, yet its vacuum step lies 0.41 ± 0.05 V from that of the stack with no layer, for an unknown cause. So the zero of these shifts is unsure by about that much, and those from the blank were mostly more negative than the measured ones.", "threshold_shift_of_all_cells_V": {"mean": -0.766, "standard_error": 0.071, "cells": 128, "mean_from_the_stack_with_no_layer": -0.356}, "r2SCAN": {"vacuum_step_hafnia_less_silica_eV": -0.709, "slab_gap_eV": 3.593, "highest_filled_state_shares": {"O": 0.95, "Si": 0.0, "Hf": 0.04, "Sm": 0.0, "Pm": 0.01}, "lowest_empty_state_shares": {"O": 0.48, "Si": 0.03, "Hf": 0.0, "Sm": 0.47, "Pm": 0.02}, "threshold_shift_V": -0.339, "largest_force_left_eV_per_angstrom": 0.117, "dopants": {"Pm": {"effective_coordination_number": 5.42, "oxygen_bond_angstrom": 2.38, "share_of_its_oxygens_on_Si": 0.41, "share_of_its_oxygens_on_Hf": 0.52}, "Sm": {"effective_coordination_number": 4.82, "oxygen_bond_angstrom": 2.287, "share_of_its_oxygens_on_Si": 0.5, "share_of_its_oxygens_on_Hf": 0.39}}, "Si_O_Si_bridges": 39, "oxygens_on_one_Si": 18, "O_O_bonds": 0}, "structure_from_the_learned_potentials": {"cell_angstrom": [10.5, 10.5, 31.0], "elements": "O O Si O O Si O O O O Si Si O Si O O Si Si Si O Si O O O Si Si O O O O Si Si O O O O Si O O O O O Si O Si Si O Si O O O O Si O O O O O O O O Si O Si Si Si O O Si O O O O O Hf O O O O O O Hf Hf Hf Hf O Hf Hf O O O O O O O Hf O Hf O O O O O O Hf O Hf Hf O O Hf O Hf O O O O O Hf Hf Hf O O Hf O O O Hf O O O Hf Hf O O Hf O O O O Hf Hf O O O O O O Sm Sm Sm O Pm O O Pm Sm Sm Pm O Pm O Pm O O O O O O O Pm Sm O O", "tags": "100111001101111001110010100101000110100000010100001100010110011111110101211221212111122111112222212112211222112221221111111122221112212212112222111111111111111111111111111111", "positions_angstrom": [[9.866, 5.82, 11.2], [4.109, 6.675, 7.485], [1.584, 4.051, 8.008], [1.738, 1.118, 13.373], [5.043, 6.147, 11.318], [1.9, 4.308, 11.194], [2.352, 7.379, 5.732], [8.678, 5.124, 7.625], [5.65, 3.548, 10.751], [6.41, 9.346, 12.485], [1.629, 8.667, 6.452], [0.536, 6.841, 11.732], [1.722, 9.289, 16.57], [1.974, 8.644, 9.658], [2.244, 10.26, 9.83], [1.655, 8.47, 8.078], [7.398, 9.168, 8.541], [0.169, 9.816, 16.627], [8.308, 2.198, 12.91], [8.302, 6.642, 16.18], [3.836, 0.393, 6.31], [2.869, 3.189, 7.54], [3.167, 5.52, 14.924], [0.127, 3.354, 7.844], [4.564, 5.977, 15.64], [7.943, 5.652, 6.261], [7.91, 9.407, 5.441], [1.03, 3.526, 14.252], [6.96, 10.434, 7.621], [4.91, 10.245, 10.207], [5.672, 6.67, 7.905], [6.789, 10.482, 6.0], [5.194, 10.15, 5.76], [0.768, 8.129, 10.696], [0.294, 7.469, 13.202], [5.534, 3.272, 6.666], [7.698, 9.991, 11.655], [0.074, 8.82, 5.964], [6.182, 8.06, 8.6], [6.534, 6.389, 6.573], [7.602, 4.289, 5.389], [2.514, 9.981, 6.058], [3.943, 3.288, 6.31], [3.591, 1.972, 10.179], [9.007, 8.393, 6.167], [4.377, 2.739, 11.349], [3.984, 0.674, 7.915], [2.973, 6.073, 6.479], [8.116, 2.613, 7.292], [3.692, 1.853, 5.556], [0.823, 3.179, 11.7], [1.822, 4.344, 9.593], [9.042, 3.619, 8.14], [3.614, 4.779, 5.656], [7.008, 1.477, 5.356], [7.438, 5.505, 10.932], [8.846, 6.849, 5.614], [5.598, 7.012, 14.981], [9.907, 9.36, 15.257], [8.65, 8.45, 7.765], [5.913, 5.393, 8.873], [3.698, 0.496, 9.513], [8.604, 3.673, 12.33], [0.756, 2.385, 13.143], [8.777, 4.64, 11.036], [5.921, 5.133, 10.499], [3.263, 7.847, 10.088], [8.901, 3.646, 9.75], [7.038, 2.917, 6.126], [7.673, 9.499, 10.098], [1.665, 5.462, 7.23], [1.778, 5.805, 11.786], [0.501, 6.011, 25.638], [9.138, 0.587, 19.832], [2.788, 4.253, 21.417], [8.142, 7.752, 23.629], [5.421, 0.757, 23.824], [7.65, 2.315, 17.358], [8.186, 2.5, 25.584], [4.009, 9.409, 21.854], [0.496, 2.511, 25.643], [5.051, 9.547, 19.929], [2.658, 7.78, 21.517], [0.554, 5.907, 19.645], [5.504, 6.152, 20.283], [0.494, 9.514, 25.644], [6.894, 4.252, 25.211], [8.177, 7.544, 21.553], [9.06, 9.476, 21.853], [3.84, 0.813, 20.035], [7.22, 2.842, 20.687], [7.011, 5.751, 21.501], [8.142, 4.249, 23.626], [8.186, 9.497, 25.59], [5.421, 4.257, 23.821], [1.644, 7.762, 25.215], [0.171, 0.759, 23.827], [2.417, 0.79, 21.469], [2.892, 7.768, 23.628], [4.178, 2.554, 21.989], [6.923, 9.985, 15.642], [8.142, 0.748, 23.631], [5.421, 7.76, 23.823], [9.33, 2.491, 22.043], [5.315, 2.274, 20.341], [0.169, 7.761, 23.828], [4.306, 2.507, 24.11], [6.892, 7.752, 25.214], [6.565, 8.061, 20.378], [4.036, 7.603, 19.9], [1.642, 0.762, 25.218], [8.191, 5.996, 25.584], [9.557, 2.506, 24.112], [6.238, 0.485, 20.978], [5.745, 2.505, 25.638], [2.937, 9.513, 25.588], [1.662, 2.602, 21.478], [1.349, 9.515, 21.725], [8.494, 4.255, 21.458], [0.006, 9.515, 20.087], [6.295, 0.922, 17.085], [4.057, 9.552, 18.153], [6.596, 5.794, 18.582], [8.125, 0.929, 21.461], [2.892, 4.26, 23.625], [2.942, 6.012, 25.579], [2.939, 2.515, 25.587], [9.559, 6.006, 24.112], [1.428, 7.916, 19.77], [9.325, 7.587, 19.894], [4.118, 6.075, 21.97], [9.555, 9.508, 24.116], [6.89, 0.752, 25.215], [5.031, 2.257, 18.294], [5.748, 6.005, 25.635], [4.309, 6.008, 24.106], [9.451, 6.025, 22.033], [0.171, 4.256, 23.827], [1.585, 5.971, 21.475], [9.931, 9.221, 17.96], [1.646, 4.259, 25.213], [4.304, 9.509, 24.114], [5.744, 9.505, 25.642], [2.892, 0.766, 23.632], [9.593, 4.15, 16.743], [4.581, 4.28, 20.1], [7.36, 2.187, 14.182], [2.546, 3.077, 16.75], [3.814, 4.246, 17.948], [5.892, 0.636, 13.925], [0.342, 9.754, 13.352], [7.613, 1.113, 11.846], [7.675, 8.073, 14.485], [1.001, 6.279, 17.707], [4.708, 1.944, 12.702], [2.764, 0.879, 17.616], [2.694, 7.853, 17.916], [5.128, 8.226, 10.858], [0.513, 5.417, 15.628], [5.3, 4.494, 15.987], [9.849, 2.398, 18.264], [3.296, 3.84, 11.894], [3.443, 3.163, 14.572], [8.939, 9.395, 12.457], [0.348, 0.922, 16.789], [4.762, 1.244, 15.707], [1.302, 0.478, 19.582], [2.064, 4.519, 19.45], [4.078, 6.374, 17.182], [9.587, 4.487, 19.779], [7.81, 8.047, 18.058], [7.438, 4.616, 16.857], [6.56, 10.03, 18.492], [9.806, 1.575, 13.197]]}, "structure_after_r2SCAN": {"cell_angstrom": [10.5, 10.5, 31.0], "elements": "O O Si O O Si O O O O Si Si O Si O O Si Si Si O Si O O O Si Si O O O O Si Si O O O O Si O O O O O Si O Si Si O Si O O O O Si O O O O O O O O Si O Si Si Si O O Si O O O O O Hf O O O O O O Hf Hf Hf Hf O Hf Hf O O O O O O O Hf O Hf O O O O O O Hf O Hf Hf O O Hf O Hf O O O O O Hf Hf Hf O O Hf O O O Hf O O O Hf Hf O O Hf O O O O Hf Hf O O O O O O Sm Sm Sm O Pm O O Pm Sm Sm Pm O Pm O Pm O O O O O O O Pm Sm O O", "tags": "100111001101111001110010100101000110100000010100001100010110011111110101211221212111122111112222212112211222112221221111111122221112212212112222111111111111111111111111111111", "positions_angstrom": [[9.881, 5.892, 11.052], [4.109, 6.675, 7.485], [1.584, 4.051, 8.008], [2.011, 1.287, 13.198], [4.96, 5.949, 11.296], [1.962, 4.368, 11.141], [2.352, 7.379, 5.732], [8.678, 5.124, 7.625], [5.737, 3.466, 10.594], [6.751, 9.368, 12.361], [1.629, 8.667, 6.452], [0.534, 6.836, 11.715], [2.434, 9.696, 16.109], [2.03, 8.624, 9.65], [2.274, 10.238, 9.852], [1.655, 8.47, 8.078], [7.398, 9.168, 8.541], [0.854, 10.112, 16.325], [8.53, 2.286, 12.902], [8.768, 6.868, 15.805], [3.836, 0.393, 6.31], [2.869, 3.189, 7.54], [3.478, 5.779, 14.498], [0.127, 3.354, 7.844], [4.989, 6.228, 14.966], [7.943, 5.652, 6.261], [7.91, 9.407, 5.441], [1.42, 3.709, 14.108], [6.96, 10.434, 7.621], [4.917, 10.172, 10.257], [5.672, 6.67, 7.905], [6.789, 10.482, 6.0], [5.194, 10.15, 5.76], [0.848, 8.176, 10.768], [0.244, 7.356, 13.22], [5.534, 3.272, 6.666], [7.967, 10.086, 11.538], [0.074, 8.82, 5.964], [6.182, 8.06, 8.6], [6.534, 6.389, 6.573], [7.602, 4.289, 5.389], [2.514, 9.981, 6.058], [3.943, 3.288, 6.31], [3.612, 1.94, 10.125], [9.007, 8.393, 6.167], [4.427, 2.755, 11.225], [3.984, 0.674, 7.915], [2.973, 6.073, 6.479], [8.116, 2.613, 7.292], [3.692, 1.853, 5.556], [0.879, 3.256, 11.624], [1.852, 4.424, 9.554], [9.042, 3.619, 8.14], [3.614, 4.779, 5.656], [7.008, 1.477, 5.356], [7.433, 5.528, 10.922], [8.846, 6.849, 5.614], [5.916, 7.233, 14.093], [10.477, 9.636, 15.034], [8.65, 8.45, 7.765], [5.913, 5.393, 8.873], [3.741, 0.447, 9.516], [8.727, 3.79, 12.335], [0.995, 2.533, 13.101], [8.799, 4.692, 10.992], [5.942, 5.066, 10.462], [3.312, 7.827, 10.09], [8.887, 3.65, 9.746], [7.038, 2.917, 6.126], [7.846, 9.612, 10.003], [1.665, 5.462, 7.23], [1.801, 5.842, 11.775], [1.364, 6.173, 25.235], [10.03, 0.803, 19.444], [3.611, 4.391, 21.047], [9.004, 7.914, 23.226], [6.284, 0.919, 23.421], [8.197, 2.358, 16.995], [9.048, 2.662, 25.181], [4.84, 9.583, 21.45], [1.358, 2.673, 25.24], [5.897, 9.744, 19.521], [3.469, 7.932, 21.124], [1.346, 6.069, 19.278], [6.288, 6.347, 19.911], [1.357, 9.676, 25.241], [7.756, 4.414, 24.808], [8.989, 7.683, 21.156], [9.873, 9.63, 21.427], [4.695, 1.003, 19.667], [8.082, 3.01, 20.199], [7.848, 5.893, 21.049], [9.004, 4.411, 23.223], [9.048, 9.659, 25.187], [6.283, 4.419, 23.418], [2.506, 7.924, 24.812], [1.034, 0.921, 23.424], [3.271, 0.877, 21.086], [3.754, 7.93, 23.225], [5.077, 2.764, 21.607], [7.361, 10.029, 15.316], [9.004, 0.91, 23.228], [6.283, 7.922, 23.42], [10.154, 2.657, 21.649], [6.132, 2.496, 19.919], [1.031, 7.923, 23.425], [5.168, 2.669, 23.707], [7.754, 7.914, 24.811], [7.38, 8.21, 19.986], [4.832, 7.822, 19.44], [2.504, 0.924, 24.815], [9.053, 6.158, 25.181], [10.419, 2.668, 23.71], [7.078, 0.678, 20.546], [6.607, 2.667, 25.235], [3.8, 9.675, 25.186], [2.548, 2.713, 21.1], [2.16, 9.62, 21.395], [9.324, 4.405, 21.048], [0.812, 9.663, 19.72], [6.81, 0.931, 16.768], [4.985, 9.933, 17.685], [7.167, 5.94, 18.125], [8.966, 1.098, 21.044], [3.755, 4.422, 23.222], [3.805, 6.174, 25.176], [3.802, 2.677, 25.184], [10.421, 6.168, 23.709], [2.208, 8.04, 19.402], [10.098, 7.684, 19.482], [4.964, 6.284, 21.573], [10.417, 9.67, 23.713], [7.753, 0.914, 24.812], [5.698, 2.514, 17.908], [6.611, 6.167, 25.232], [5.172, 6.17, 23.704], [10.289, 6.176, 21.617], [1.033, 4.418, 23.424], [2.421, 6.131, 21.122], [10.749, 9.329, 17.63], [2.509, 4.421, 24.81], [5.167, 9.671, 23.711], [6.606, 9.667, 25.239], [3.754, 0.928, 23.229], [10.071, 4.367, 16.317], [5.348, 4.481, 19.728], [7.543, 2.265, 14.138], [3.164, 3.285, 16.47], [4.484, 4.604, 17.545], [6.041, 0.645, 13.71], [0.769, 9.884, 13.031], [7.88, 1.201, 11.798], [8.121, 8.244, 14.168], [1.742, 6.429, 17.299], [4.807, 2.053, 12.6], [3.448, 1.185, 17.336], [3.431, 8.191, 17.453], [5.184, 8.097, 11.115], [0.968, 5.711, 15.274], [5.697, 4.724, 15.25], [10.254, 2.638, 17.832], [3.375, 3.881, 11.766], [3.8, 3.402, 14.336], [9.249, 9.503, 12.28], [0.975, 1.202, 16.612], [5.106, 1.337, 15.543], [2.226, 0.477, 19.236], [2.831, 4.699, 19.117], [4.792, 6.738, 16.523], [10.399, 4.612, 19.357], [8.629, 8.162, 17.734], [7.884, 4.718, 16.31], [7.467, 10.107, 18.129], [10.042, 1.737, 13.232]]}, "notes_on_the_results": {"known_limit": "Where our DFT code holds a lanthanide's 4f shell in the core, it uses pslibrary's PAW files with an added f projector. That projector was set by agreement with VASP, so a repeat in VASP isn't wholly independent. "}, "run_times": ["melt and quench of 2 cells with the learned potential PET-MAD, 64 runs (174 atoms): 3,325 to 5,804 s each on 4 vCPUs (AMD EPYC, Intel Xeon).", "r²SCAN relaxation in our DFT code, 128 runs (174 atoms): 193 to 1,130 s each on 16 vCPUs (AMD EPYC, Intel Xeon).", "HSE06 single point in our DFT code, 4 runs (174 atoms): 570 to 1,102 s each on 16 vCPUs (AMD EPYC, Intel Xeon)."]}